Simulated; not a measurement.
{"series": "Planar faults in hcp Os", "what_changes": "the fault or slip", "about": "These values are gathered from the members' own records, and the series may have further members that aren't given here. A pair of members is compared in the methods that have both. The methods disagree on it if two put it in opposite orders, each by more than any stated margin, and it's otherwise too close to tell if one is within that margin. Signs are counted likewise. A percentage is null where the mean size is within the margin. Agreement between methods doesn't show that they're right.", "quantities": [{"quantity": "the fault's energy, in mJ/m²", "methods_and_checks": [{"for": ["I1 stacking fault on (0 0 0 1)", "I2 stacking fault on (0 0 0 1)", "I3 (T2) stacking fault on (0 0 0 1)", "extrinsic stacking fault on (0 0 0 1)", "inclusion of four cubically stacked layers on (0 0 0 1)"], "about": "r²SCAN relaxed a member in the DFT code, with plane waves and PAW, and any other functional is a single point on that structure, scaled to its own volume but for HSE06 and TASK. Against measured intrinsic faults in eight fcc metals, three of them from compilations, the median error was 7% (11 mJ/m²) in r²SCAN, 9% in PBEsol and 21% in RPBE. Other stackings weren't checked, nor any hcp metal but Co."}, {"for": ["coherent twin boundary on (1 0 -1 1)", "coherent twin boundary on (1 0 -1 2)"], "about": "r²SCAN relaxed a member in the DFT code, with plane waves and PAW, and any other functional is a single point on that structure, scaled to its own volume but for HSE06 and TASK. Boundaries of this sort haven't been checked against measurements."}], "members": [{"member": "I1 stacking fault on (0 0 0 1)", "r2SCAN": 426.0, "PBEsol": 410.0, "RPBE": 379.0, "LDA": 417.0}, {"member": "I2 stacking fault on (0 0 0 1)", "r2SCAN": 810.0, "PBEsol": 778.0, "RPBE": 720.0, "LDA": 791.0}, {"member": "I3 (T2) stacking fault on (0 0 0 1)", "r2SCAN": 996.0, "PBEsol": 954.0, "RPBE": 879.0, "LDA": 974.0}, {"member": "coherent twin boundary on (1 0 -1 1)", "r2SCAN": 785.0, "PBEsol": 802.0, "RPBE": 715.0, "LDA": 820.0}, {"member": "coherent twin boundary on (1 0 -1 2)", "r2SCAN": 1318.0, "PBEsol": 1343.0, "RPBE": 1199.0, "LDA": 1372.0}, {"member": "extrinsic stacking fault on (0 0 0 1)", "r2SCAN": 1257.0, "PBEsol": 1199.0, "RPBE": 1114.0, "LDA": 1219.0}, {"member": "inclusion of four cubically stacked layers on (0 0 0 1)", "r2SCAN": 1642.0, "PBEsol": 1566.0, "RPBE": 1455.0, "LDA": 1593.0}], "agreement": {"margin": 2.0, "all methods": {"on_each_member's_sign": {"agree": 7, "disagree": 0}, "on_each_pair's_order": {"agree": 20, "disagree": 1}}, "PBEsol against r2SCAN": {"on_each_member's_sign": {"agree": 7, "disagree": 0}, "on_each_pair's_order": {"agree": 20, "disagree": 1}, "mean_difference": -26.0, "mean_absolute_difference_as_percent_of_the_mean_size": 3.7, "mean_absolute_difference_in_changes_between_members_as_percent_of_their_mean_size": 9.3}, "RPBE against r2SCAN": {"on_each_member's_sign": {"agree": 7, "disagree": 0}, "on_each_pair's_order": {"agree": 21, "disagree": 0}, "mean_difference": -110.0, "mean_absolute_difference_as_percent_of_the_mean_size": 10.7, "mean_absolute_difference_in_changes_between_members_as_percent_of_their_mean_size": 11.5}, "LDA against r2SCAN": {"on_each_member's_sign": {"agree": 7, "disagree": 0}, "on_each_pair's_order": {"agree": 20, "disagree": 1}, "mean_difference": -6.86, "mean_absolute_difference_as_percent_of_the_mean_size": 3.1, "mean_absolute_difference_in_changes_between_members_as_percent_of_their_mean_size": 9.1}}}]}